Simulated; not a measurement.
{"formula": "SrCl2·6H2O", "space_group": "P321", "property": "Bader charges", "method": {"name": "r²SCAN+rVV10, with Bader's analysis of the density", "program": "our DFT code", "known_error": "In our tests on over 100 crystals, our DFT code's and VASP's mean charges of an element differed by 0.01 e in the median, and by about 0.3 e at most, in perchlorates, where our DFT code's match a calculation with all the electrons."}, "notes": ["A Bader charge is not an oxidation state: in a salt it's usually smaller, and in an alloy it also counts how the atoms share the space.", "Our own script averages the atoms' charges, and gives any maximum of the density on a bond between two like atoms of a non-metal or metalloid to those atoms.", "The remaining notes are on the crystal's structure and ground state.", "The gap in r²SCAN+rVV10 is typically 20 to 30% too narrow, by our tests."], "values": {"mean_charges_e": {"Sr": 1.71, "O": -1.25, "H": 0.61, "Cl": -0.75}, "mean_basin_volumes_Å3": {"Sr": 16.2, "O": 18.0, "H": 2.2, "Cl": 32.1}}, "structure": {"cell": {"a": 7.886, "c": 4.013}, "sites": [["Sr", "1a", 0, 0, 0], ["O", "3e", 0.3245, 0, 0], ["O", "3f", 0.7768, 0, 0.5], ["H", "6g", 0.0981, 0.4472, 0.0998], ["H", "6g", 0.1129, 0.7576, 0.5185], ["Cl", "2d", "1/3", "2/3", 0.4273]], "relaxed_in": "r²SCAN+rVV10", "starting_structure": "a measured one from the Crystallography Open Database"}, "ground_state": {"method": "r²SCAN+rVV10", "program": "our DFT code", "energy_above_hull_meV_per_atom": 0, "magnetic_order": "none"}, "run_times": {"this_property": ["Our DFT code, r²SCAN+rVV10 single point with Bader charges (21 atoms, 243 k-points): 7 s on 16 vCPUs (AMD EPYC)."]}}